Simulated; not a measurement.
{"formula": "Ti2SnO6", "space_group": "P-31m", "property": "lattice thermal conductivity", "of": {"temperature_K": 300}, "method": {"name": "harmonic phonons by finite displacements in r²SCAN", "program": "Our DFT code for the forces and phonopy 4.13 for the interpolation, with our own scripts for the force constants and sums", "known_error": "In our tests of r²SCAN, 11 of 136 crystals with a measured structure had an imaginary mode, and in 7 crystals whose lowest mode was at 20i to 73i cm⁻¹, VASP's lay within 9 cm⁻¹ of it."}, "notes": ["The values leave out spin–orbit coupling.", "The remaining notes are on the crystal's structure and ground state.", "The gap in r²SCAN is typically 20 to 30% too narrow, by our tests."], "caution": "Some of these results are doubtful; see the notes after them.", "structure": {"cell": {"a": 5.012, "c": 4.449}, "sites": [["Ti", "2c", "1/3", "2/3", 0], ["Sn", "1b", 0, 0, 0.5], ["O", "6k", 0.3435, 0, 0.2356]], "relaxed_in": "r²SCAN", "starting_structure": "a calculated one from the Alexandria database"}, "values": {"conductivity_W_per_m_K": null}, "ground_state": {"method": "r²SCAN", "program": "our DFT code", "energy_above_hull_meV_per_atom": 45, "magnetic_order": "none"}, "notes_on_the_results": {"notes": ["No conductivity was calculated, since the Boltzmann equation needs every phonon to be real.", "There are imaginary modes at 1 of the 4 wavevectors that were calculated. The lowest calculated mode is 27i cm⁻¹ at Γ. It has 100% of its kinetic energy on Ti, and moves the atoms mostly along c. Ti moves furthest. So the crystal would distort at 0 K, unless zero-point motion prevents it. Heat can make such a structure stable, which harmonic phonons can't show."]}, "run_times": {"this_property": ["Our DFT code, r²SCAN single point, 9 runs (9 atoms, 288 k-points): 11 to 27 s each on 4 vCPUs (AMD EPYC), summing to 3.6 min.", "Our DFT code, r²SCAN single point, 20 runs (18 atoms, 144 k-points): 13 to 20 s each on 16 vCPUs (AMD EPYC), summing to 5.1 min.", "Our DFT code, r²SCAN DFPT permittivity and Born charges with their ground state (9 atoms, 150 k-points, further k-points of its own for the field's response): 13 s on 4 vCPUs (Intel Xeon 6975P-C).", "phonopy, phonon spectrum and thermal properties from given force constants (9 atoms): 4 s on 4 vCPUs (AMD EPYC).", "phonopy, phonon density of states from given force constants (9 atoms): 3 s on 4 vCPUs (AMD EPYC).", "Together these used 98 vCPU-minutes."]}}